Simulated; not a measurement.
{"formula": "Ti2RuPdSb2", "space_group": "I-42d", "property": "spin–orbit splittings at the band edges", "method": {"name": "r²SCAN with spin–orbit coupling", "program": "dft", "known_error": "In our tests on 11 semiconductors with no atom heavier than tellurium, r²SCAN's split-off energies were typically 5% under the measured ones (in Carrier and Wei, arXiv:cond-mat/0403409), while its gaps are usually too narrow, and its spin splittings have had only one test against measurement (Sakano et al., arXiv:1205.3005)."}, "notes": ["The bands, and so the gap, were made self-consistent with spin–orbit coupling, with no atom moved.", "Coordinates of k are in the reciprocal axes of the conventional cell."], "caution": "The crystal's structure or ground state is in some doubt; see the notes after the results.", "structure": {"cell": {"a": 6.149, "c": 12.252}, "sites": [["Ti", "8d", 0.239, 0.25, 0.125], ["Ru", "4a", 0, 0, 0], ["Pd", "4b", 0, 0, 0.5], ["Sb", "8d", 0.7522, 0.25, 0.125]], "relaxed_in": "r²SCAN", "starting_structure": "a calculated one from the Open Quantum Materials Database"}, "values": {"r²SCAN_gap_without_the_coupling_eV": 0.79, "r²SCAN_gap_with_the_coupling_eV": 0.75, "valence_top_at": "Γ", "conduction_bottom_at": "near k = (0, 0, 0.75)", "valence_split_off_energy_eV": 0.13, "valence_spin_splitting_meV": 0, "valence_spin_splitting_coefficient_α_eV_Å": "under 0.05", "conduction_spin_splitting_meV": 0}, "ground_state": {"method": "r²SCAN", "program": "dft", "energy_above_hull_meV_per_atom": 0, "magnetic_order": "none"}, "notes_on_the_results": {"notes": ["Without the coupling, the valence edge at Γ has three levels within 6.6 meV. With it, the second pair of levels there lies 3.7 meV lower than the first, and the third 133 meV lower. That fits one threefold level which the crystal field has split, with a split-off energy of 132 meV, though the levels' orbitals weren't examined.", "Without the coupling, the conduction edge isn't a threefold level that lies clear of the other bands, so it gets no split-off energy.", "Spins at the valence edge: the band's two branches lie within 1 meV of each other. Near Γ they have no splitting that is linear in k, or one with a coefficient under 0.05 eV Å.", "Spins at the conduction edge: the band's two branches lie within 1 meV of each other. The edge lies 0.128 Å⁻¹ from the zone-boundary point k = (0, 0, 1), where time reversal makes them meet, and 33 meV lower than the band there. That is more than the splitting, so the edge has been moved by something else, and no linear coefficient describes it.", "The remaining notes are on the crystal's structure and ground state.", "Without spin–orbit coupling, a narrow gap in r²SCAN of a compound of Sb, Te, Hg or Tl can be too wide as well as too narrow."]}, "run_times": {"this_property": ["r²SCAN+SOC single point with band energies (12 atoms, 75 k-points, with a search for the band edges over many further k-points): 55 s on 16 vCPUs (AMD EPYC)."]}}